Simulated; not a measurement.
{"formula": "BaBiCuTe3", "space_group": "P2_1/m", "property": "spin–orbit splittings at the band edges", "method": {"name": "r²SCAN with spin–orbit coupling", "program": "dft", "known_error": "In our tests on 11 semiconductors with no atom heavier than tellurium, r²SCAN's split-off energies were typically 5% under the measured ones (in Carrier and Wei, arXiv:cond-mat/0403409), while its gaps are usually too narrow, and its spin splittings have had only one test against measurement (Sakano et al., arXiv:1205.3005)."}, "notes": ["The bands, and so the gap, were made self-consistent with spin–orbit coupling, with no atom moved.", "The crystal has an inversion, which with time reversal keeps every level twofold, so no band's spins are split.", "Coordinates of k are in the reciprocal axes of the conventional cell.", "The remaining notes are on the crystal's structure and ground state.", "The ground state's two gaps alone don't show whether spin–orbit coupling has inverted the bands.", "r²SCAN+rVV10 puts Cu's and Ag's filled d levels too high, so such a compound's gap is typically 0.6 to 1.1 eV too narrow, and can close.", "With spin–orbit coupling a gap in r²SCAN+rVV10 is usually too narrow, unless the bands are inverted, so it needn't be nearer the real one than the gap without."], "caution": "Some of these results are doubtful; see the notes after them.", "values": {"r²SCAN_gap_without_the_coupling_eV": 0.74, "r²SCAN_gap_with_the_coupling_eV": 0.08, "valence_top_at": "near k = (0, 0, 0.33)", "conduction_bottom_at": "zone-boundary point k = (0.5, 0, 0)", "valence_spin_splitting_meV": 0, "valence_spin_splitting_coefficient_α_eV_Å": 0, "conduction_spin_splitting_meV": 0, "conduction_spin_splitting_coefficient_α_eV_Å": 0}, "structure": {"cell": {"a": 9.547, "b": 4.433, "c": 9.699, "beta": 103.61}, "sites": [["Ba", "2e", 0.1769, 0.25, 0.2478], ["Bi", "2e", 0.6645, 0.25, 0.1499], ["Cu", "2e", 0.0662, 0.25, 0.5709], ["Te", "2e", 0.1113, 0.25, 0.8649], ["Te", "2e", 0.5574, 0.25, 0.8187], ["Te", "2e", 0.7875, 0.25, 0.4751]], "relaxed_in": "r²SCAN+rVV10", "starting_structure": "a calculated one from the Alexandria database"}, "ground_state": {"method": "r²SCAN+rVV10", "program": "dft", "energy_above_hull_meV_per_atom": 31, "magnetic_order": "none"}, "notes_on_the_results": {"notes": ["In so narrow a gap the coupling may have inverted the bands, which this calculation doesn't check.", "Without the coupling, neither edge is a threefold level that lies clear of the other bands, so no split-off energy is given."]}, "run_times": {"this_property": ["r²SCAN single point, 2 runs (12 atoms): 12 s (30 k-points) and 25 s (100 k-points) on 4 vCPUs (AMD EPYC).", "r²SCAN single point with band energies, 2 runs (12 atoms, 60 k-points): 12 s (bands at 33 k-points) and 26 s (bands at 125 k-points) on 16 vCPUs (AMD EPYC).", "r²SCAN+SOC single point with band energies (12 atoms, 36 k-points, with a search for the band edges over many further k-points): 23 s on 16 vCPUs (AMD EPYC).", "Together these used 19 vCPU-minutes."]}}